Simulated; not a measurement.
{"formula": "CuCdSnO4", "space_group": "Imma", "property": "magnetic ground state among collinear orders", "method": {"name": "r²SCAN", "program": "dft", "known_error": "On insulators without a U in our tests, it told rightly whether a magnet has a net moment or is an antiferromagnet in 124 of 135, missed measured ordered moments by 0.4 μB on average, and gave an order to 9 of 22 that really have none. Its competing phases and elements may have used any of our builds. Put on one zero, their energies agreed within 0.13 meV per atom in nine of ten, but about one magnetic run in fifty ended in another state."}, "notes": ["The moments are spins alone, and a site's is that within a sphere whose radius is about 0.4 of its atom's shortest bond.", "A label such as O1 counts that element's sites, in the structure's order.", "The values with spin–orbit coupling rest on a further run, with no atom moved and the spins started along c. All the others leave it out."], "caution": "Some of these results are doubtful; see the notes after them.", "values": {"magnetic_order": "antiferromagnetic", "kind_of_order_is_decided_in_this_method": true, "net_moment_μB_per_formula_unit": 0.0, "site_moments_μB": {"Cu": [0.67, -0.67], "O1": [0.15, -0.15, 0.0]}, "with_spin_orbit": {"sizes_of_spin_moments_μB": {"Cu": 0.67}}, "without_it_on_the_same_k_points": {"sizes_of_spin_moments_μB": {"Cu": 0.67}}, "list_of_orders": [{"order": "the ground state's order (spins opposed in half of the Cu–Cu pairs at 2.96 Å, half at 5.76 Å and all at 6.25 Å)", "energy_meV_per_magnetic_atom": -2.4}, {"order": "spins opposed in half of the Cu–Cu pairs at 2.96 Å, half at 5.76 Å and none at 6.25 Å", "energy_meV_per_magnetic_atom": -1.0}, {"order": "spins opposed in half of the Cu–Cu pairs at 2.96 Å, none at 5.76 Å and none at 6.25 Å", "energy_meV_per_magnetic_atom": -0.9}, {"order": "spins opposed in none of the Cu–Cu pairs at 2.96 Å, half at 5.76 Å and all at 6.25 Å", "energy_meV_per_magnetic_atom": -0.6}, {"order": "parallel spins", "energy_meV_per_magnetic_atom": 0}, {"order": "spins opposed in all of the Cu–Cu pairs at 2.96 Å, half at 5.76 Å and all at 6.25 Å", "energy_meV_per_magnetic_atom": 6.1}]}, "structure": {"cell": {"a": 5.926, "b": 6.254, "c": 9.653}, "sites": [["Cu", "4c", 0.25, 0.25, 0.25], ["Cd", "4e", 0, 0.25, 0.6589], ["Sn", "4a", 0, 0, 0], ["O", "8h", 0, 0.0423, 0.2157], ["O", "8i", 0.2272, 0.25, 0.9902]], "relaxed_in": "r²SCAN", "starting_structure": "a calculated one from the Alexandria database"}, "ground_state": {"method": "r²SCAN", "program": "dft", "energy_above_hull_meV_per_atom": 36}, "notes_on_the_results": {"notes": ["By their coarse meshes of k-points, the list's energies can be several meV off.", "Spins are opposed in half of the Cu–Cu pairs at 2.96 Å. The spins form (110) layers 2.2 Å apart, two up and two down.", "This is the lowest state found from ten collinear starts. The list's distances and energies, per Cu, are from rougher runs with fewer k-points, on the structure relaxed from parallel spins. With the two compared states relaxed and with the full k-points, this state lies 3.1 meV per Cu below parallel spins. The list leaves out further states, from +1.6 up.", "Without a U, the gap in r²SCAN of a compound with moments on an open d shell can be several times too narrow."]}}